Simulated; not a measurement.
{"formula": "Bi12SiO20", "space_group": "I23", "property": "the elastic constants, and the bulk, shear and Young's moduli", "method": {"name": "small strains, starting from the crystal as relaxed in MS2", "program": "VASP 6.6.1", "run_in": "MS2", "as_run": ["VASP strained the relaxed crystal, in MS2."], "in_general": "The cell is strained slightly along each independent direction, its atoms are relaxed, and the elastic constants are read from the stresses, in the ground state's own method and magnetic order. The moduli are Hill's means for a dense polycrystal at 0 K. They say how a perfect crystal gives at first, and nothing of when it yields or breaks. Our DFT code, VASP or ABINIT gives the forces and stresses, and our own scripts fit the constants to them. Outside our DFT code they also relax the atoms, and they correct VASP's stress for its cutoff."}, "notes": ["VASP strained the relaxed crystal, in MS2."], "structure": {"cell": {"a": 10.082}, "sites": [["Bi", "24f", 0.0153, 0.1749, 0.3183], ["Si", "2a", 0, 0, 0], ["O", "8c", 0.198, 0.198, 0.198], ["O", "8c", 0.4054, 0.4054, 0.4054], ["O", "24f", 0.0125, 0.3673, 0.7533]], "relaxed_in": "MS2", "starting_structure": "a measured one from the Crystallography Open Database"}, "values": {"bulk_modulus_in_GPa": 64, "shear_modulus_in_GPa": 33, "Young's_modulus_in_GPa": 85}, "notes_on_the_results": {"notes": ["Elastic constants in GPa (atoms relaxed under strains of about 1%): C₁₁ = 129, C₁₂ = 31.1, C₄₄ = 25.7.", "A polycrystal, by Hill's mean: bulk modulus 63.7 GPa, shear modulus 33.4 GPa, Young's modulus 85.2 GPa, Poisson's ratio 0.28."]}, "run_times": {"this_calculation": ["The learned potential PET-OMat, finite-difference Hessian to precondition DFT's relaxation, 3 runs (33 atoms): 11 to 19 s each on 4 vCPUs (AMD EPYC), summing to 48 s.", "VASP, MS2 relaxation in a fixed cell for the elastic constants, 3 runs (33 atoms, 32 k-points): from 8.6 min (2 steps) to 40 min (6 steps) on 16 vCPUs, summing to 67 min.", "Together these used 18 vCPU-hours."]}}